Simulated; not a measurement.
{"formula": "Mg4NbRh5", "space_group": "P4/mmm", "property": "plasma frequency and Fermi velocity", "method": {"name": "r²SCAN", "program": "The DFT code and BoltzTraP2 26.3.1", "known_error": "In our tests on 28 metals, its plasma frequencies missed the measured ones by 13% in the median and were mostly too high, most of all in the magnets Fe and FeSn, at 1.7 and 2.6 times the measured."}, "notes": ["BoltzTraP2 interpolated the bands from 144 irreducible k-points. The sums over the Fermi surface are at 300 K, without spin–orbit coupling. The plasma frequency is Drude's, unscreened. All electrons are taken to have one mean free path λ, which isn't calculated. Correlations that make electrons heavier are left out."], "values": {"plasma_frequency_eV": 3.87, "rms_fermi_velocity_1e5_m_per_s": 4.48, "resistivity_times_mean_free_path_1e-16_ohm_m2": 16.1, "lowest_plasma_frequency_eV": 3.14, "highest_plasma_frequency_eV": 4.18, "resistivity_times_mean_free_path_along_best_axis_1e-16_ohm_m2": 14.0, "resistivity_times_mean_free_path_along_worst_axis_1e-16_ohm_m2": 22.6}, "structure": {"cell": {"a": 3.14, "c": 15.351}, "sites": [["Mg", "2g", 0, 0, 0.2079], ["Mg", "2g", 0, 0, 0.4016], ["Nb", "1a", 0, 0, 0], ["Rh", "1d", 0.5, 0.5, 0.5], ["Rh", "2h", 0.5, 0.5, 0.0965], ["Rh", "2h", 0.5, 0.5, 0.3009]], "relaxed_in": "r²SCAN", "starting_structure": "a calculated one from the Open Quantum Materials Database"}, "ground_state": {"method": "r²SCAN", "program": "dft", "energy_above_hull_meV_per_atom": 79, "magnetic_order": "none"}, "notes_on_the_results": {"notes": ["The plasma frequency is 4.18 eV in the ab plane and 3.14 along c, with a root mean square of 3.87. On their own k-mesh, these sums have 0.43 states per eV and atom at the Fermi level.", "The resistivity times λ is 14.0 × 10⁻¹⁶ Ω m² in the ab plane and 22.6 along c, with a harmonic mean of 16.1."]}, "run_times": {"this_property": ["r²SCAN single point with band energies (10 atoms, 324 k-points, bands at 63 k-points): 17 s on 4 vCPUs (AMD EPYC).", "r²SCAN single point with band energies, 2 runs (10 atoms, 324 k-points): 9 s (bands at 144 k-points) and 17 s (bands at 320 k-points) on 16 vCPUs (AMD EPYC).", "BoltzTraP2, band interpolation and Boltzmann transport, 2 runs (10 atoms, 10 bands): 4 s (63 irreducible k-points) and 5 s (144 irreducible k-points) on 4 vCPUs (AMD EPYC).", "Together these used 8.7 vCPU-minutes."]}}